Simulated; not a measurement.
{"formula": "AgPb2Br5", "space_group": "C2/c", "property": "lattice thermal conductivity", "of": {"temperature_K": 600}, "method": {"name": "the phonons' Boltzmann equation with three-phonon, four-phonon and isotope scattering, and wave-like tunnelling between branches, on forces from r²SCAN+rVV10", "program": "The DFT code, phono3py 4.13 and FourPhonon 1.3, with our own scripts for the force constants", "known_error": "In our tests near 300 K, some in PBEsol, crystals that were too anharmonic for this method or had imaginary modes came out at 0.3 to 4 times the measured value."}, "notes": ["An element's sites are numbered in the order in which the structure lists them.", "Wavevectors q are in the reciprocal axes of the conventional cell.", "The vibrations are calculated without spin–orbit coupling, which can shift them with such heavy atoms.", "The remaining notes are on the crystal's structure and ground state.", "r²SCAN+rVV10 puts Cu's and Ag's filled d levels too high, so such a compound's gap is typically 1 to 2 eV too narrow, and can close.", "With spin–orbit coupling a gap in r²SCAN+rVV10 is usually too narrow, so it needn't be nearer the real one than the gap without."], "caution": "Some of these results are doubtful; see the notes after them.", "values": {"conductivity_W_per_m_K": null}, "structure": {"cell": {"a": 16.569, "b": 7.035, "c": 7.978, "beta": 96.23}, "sites": [["Ag", "4c", 0.25, 0.25, 0], ["Pb", "8f", 0.1041, 0.231, 0.566], ["Br", "4e", 0, 0.0761, 0.25], ["Br", "8f", 0.0873, 0.3811, 0.9235], ["Br", "8f", 0.2212, 0.0876, 0.3176]], "relaxed_in": "r²SCAN+rVV10", "starting_structure": "a measured one from the Crystallography Open Database"}, "ground_state": {"method": "r²SCAN+rVV10", "program": "dft", "energy_above_hull_meV_per_atom": 0, "magnetic_order": "none"}, "notes_on_the_results": {"notes": ["The conductivity isn't settled, since in displacements as large as thermal motion's at 600 K the cubic forces are 37.0% of the harmonic ones, and we trust force constants of the lattice at rest only up to 30%. The fitted force constants give no imaginary phonon.", "Its phonons' widths are on average 50.3% of their frequencies, counting none as over 100%, where we trust this perturbation theory only up to 8%. Without four-phonon scattering, whose calculated rates are unsure once they are so high, the mean width would be 30.4%. The solution itself came to 0.26 W/(m K), as a mean over directions. That and the figures below may be far off, and count as no values. In our tests, crystals that were too anharmonic mostly came out at 0.4 to 0.9 times their measured conductivities, but CuI at 4 times. The force constants were fitted to the forces in 86 randomly displaced supercells, with Born charges found by perturbation theory with r²SCAN.", "By direction, the solution came to 0.25 W/(m K) along a, 0.25 along b and 0.27 along c.", "The heat capacity is 1.43 MJ/(m³ K). In displacements as large as classical thermal motion's, the cubic forces are 37% of the harmonic ones. The strongest bonds set that figure, which says little of a loosely held atom. Over all the modes, most of which carry little heat, the phonons' widths are on average 50.3% of their frequencies, and would be 30.4% without four-phonon scattering. Four-phonon collisions make 43% of the scattering of those that carry the heat.", "Half of the heat is carried by phonons below 22 cm⁻¹, and nine tenths below 98, in a spectrum that reaches 155. Half is carried by free paths of over 0.40 nm, in modes that hold 1.2% of the heat capacity. Half is carried by phonons that are faster than 0.95 km/s, and half by those that live longer than 0.40 ps. These medians follow whichever modes still carry the heat, so more scattering can raise them.", "By frequency, in steps of 20 cm⁻¹ from zero, the shares of the heat are 49, 15, 15, 7, 5 and 4%, with 5% above 120. By branch, counted from the lowest at each wavevector, the first 6 carry 24, 19, 9, 2, 2 and 2%, and the other 42 together 43%.", "These are the 8 modes with the largest shares of the heat on this mesh of 486 wavevectors, each with its number of equivalent wavevectors, its frequency, speed and lifetime, and their joint share: branch 1 at q = (0, 1/9, 1/9), ×4, 8 cm⁻¹, 1.0 km/s, 12 ps, 4.1%; branch 3 at q = (0, 0, 1/9), ×2, 13 cm⁻¹, 2.8 km/s, 2.5 ps, 3.3%; branch 1 at q = (0, 0, 1/9), ×2, 6 cm⁻¹, 1.4 km/s, 8.6 ps, 2.5%; branch 2 at q = (0, 1/9, 1/9), ×4, 9 cm⁻¹, 1.4 km/s, 4.2 ps, 2.5%; branch 2 at q = (0, 1/9, 0), ×2, 7 cm⁻¹, 1.3 km/s, 7.2 ps, 2.4%; branch 2 at q = (1/3, 1/9, 0), ×4, 12 cm⁻¹, 1.3 km/s, 3.0 ps, 2.0%; branch 2 at q = (1/3, 0, 0), ×2, 9 cm⁻¹, 1.4 km/s, 3.4 ps, 1.8%; branch 1 at q = (0, 1/9, 0), ×2, 6 cm⁻¹, 1.2 km/s, 6.3 ps, 1.7%. The modes nearest Γ also stand for the longer waves that the mesh misses, so their shares, and those of the lowest frequencies, depend on the mesh. The four-phonon rates are sampled at random, so the lifetime and share of a mode that is scattered mostly that way can be far off.", "It would be 13% higher without four-phonon scattering, the same with one isotope of each element, and the same by relaxation times. Tunnelling between modes gives 87% of it, or 0.22 W/(m K), which is left out of the shares of the heat above. In grains of 100 nm, whose walls scatter every phonon, it is 0.25 W/(m K), or 96% as much. That includes 0.22 W/(m K) of tunnelling, which was calculated again with the walls' scattering added to the modes' widths. Of the heat in those grains, tunnelling aside, half is carried below 23 cm⁻¹ and nine tenths below 99, and the lowest three branches carry 51%. With tunnelling, the conductivity within such a grain is 0.25 W/(m K) along a, 0.25 along b and 0.27 along c. Tunnelling isn't calculated again for the mean values without four-phonon scattering and with one isotope of each element, but is held at 0.22 W/(m K).", "By the fitted force constants, the lowest optical mode at Γ is 26 cm⁻¹, with 68% of its kinetic energy on Ag and 22% on Br (14% on Br3); and the lowest mode of the waves that double the cell, at the zone-boundary point q = (1, 0, 0), is 17 cm⁻¹, with 45% of its kinetic energy on Pb, 28% on Ag and 27% on Br (22% on Br3). Under 40 cm⁻¹ the fit can be off by tens of cm⁻¹, and can hide a weak instability. A mode can be low because its atoms are heavy, so these shares needn't show which atom is held most loosely.", "At 600 K its phonons are strongly damped. Heat then also shifts their frequencies, which is left out, and can change the value by a third or more.", "A separate calculation of its harmonic spectrum, by frozen waves, found no imaginary mode at its own wavevectors."]}, "run_times": {"this_property": ["Drawing of randomly displaced supercells: 2 s on 4 vCPUs (Intel Xeon).", "r²SCAN+rVV10 single point, 88 runs: from 6 s (48 atoms, 4 k-points) to 23 s (80 atoms, 6 k-points) on 16 vCPUs, summing to 18 min.", "r²SCAN+rVV10 single point, 2 runs (48 atoms, 2 k-points): 15 to 17 s each on 4 vCPUs (AMD EPYC).", "r²SCAN DFPT permittivity and Born charges with their ground state (16 atoms, 36 k-points, further k-points of its own for the field's response): 25 s on 16 vCPUs (AMD EPYC).", "phono3py and FourPhonon, phonon Boltzmann transport with three-phonon scattering and randomly sampled four-phonon processes, after a fit of force constants to given forces (16 atoms, 486 three-phonon q-points): 9.4 min on 16 vCPUs (AMD EPYC).", "Together these used 7.4 vCPU-hours."]}}